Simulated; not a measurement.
{"formula": "Zr3Au4Zn4", "space_group": "Immm", "property": "plasma frequency and Fermi velocity", "method": {"name": "r²SCAN", "program": "The DFT code and BoltzTraP2 26.3.1", "known_error": "In our tests on 28 metals, its plasma frequencies missed the measured ones by 13% in the median and were mostly too high, most of all in the magnets Fe and FeSn, at 1.7 and 2.6 times the measured."}, "notes": ["BoltzTraP2 interpolated the bands from 1371 irreducible k-points. The sums over the Fermi surface are at 300 K, without spin–orbit coupling. The plasma frequency is Drude's, unscreened. All electrons are taken to have one mean free path λ, which isn't calculated. Correlations that make electrons heavier are left out."], "structure": {"cell": {"a": 3.027, "b": 4.466, "c": 28.397}, "sites": [["Zr", "2a", 0, 0, 0], ["Zr", "4j", 0.5, 0, 0.36], ["Au", "4i", 0, 0, 0.4513], ["Au", "4j", 0.5, 0, 0.1852], ["Zn", "4i", 0, 0, 0.2644], ["Zn", "4j", 0.5, 0, 0.0935]], "relaxed_in": "r²SCAN", "starting_structure": "a calculated one from the Alexandria database"}, "values": {"plasma_frequency_eV": 4.58, "rms_fermi_velocity_1e5_m_per_s": 5.49, "resistivity_times_mean_free_path_1e-16_ohm_m2": 13.3, "lowest_plasma_frequency_eV": 2.09, "highest_plasma_frequency_eV": 6.64, "resistivity_times_mean_free_path_along_best_axis_1e-16_ohm_m2": 6.47, "resistivity_times_mean_free_path_along_worst_axis_1e-16_ohm_m2": 59.3}, "ground_state": {"method": "r²SCAN", "program": "dft", "energy_above_hull_meV_per_atom": 29, "magnetic_order": "none"}, "notes_on_the_results": {"notes": ["The plasma frequency is 6.64 eV along a, 3.80 along b and 2.09 along c, with a root mean square of 4.58. On their own k-mesh, these sums have 0.46 states per eV and atom at the Fermi level.", "The resistivity times λ is 6.47 × 10⁻¹⁶ Ω m² along a, 18.7 along b and 59.3 along c, with a harmonic mean of 13.3."]}, "run_times": {"this_property": ["r²SCAN single point with band energies, 8 runs (11 atoms, 240 k-points): from 9 s (bands at 83 k-points) to 36 s (bands at 686 k-points) on 16 vCPUs (AMD EPYC), summing to 3.2 min.", "BoltzTraP2, band interpolation and Boltzmann transport, 4 runs (11 atoms, 10 bands): from 5 s (83 irreducible k-points) to 19 s (1,371 irreducible k-points) on 4 vCPUs (AMD EPYC), summing to 36 s.", "Together these used 54 vCPU-minutes."]}}